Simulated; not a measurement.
{"formula": "Er4Rh7Sb6", "space_group": "Im-3m", "property": "relaxed structure and formation energy", "method": {"name": "r²SCAN", "program": "our DFT code", "known_error": "On compounds of trivalent lanthanides with 4f in the core in our tests, it missed measured volumes by 1.5% and five formation enthalpies by 0.1 eV per atom on average. Its competing phases and elements may have used any of our builds. Put on one zero, their energies agreed within 0.13 meV per atom in nine of ten, but about one magnetic run in fifty ended in another state."}, "notes": ["A learned potential took the relaxation's first steps, and DFT finished it. No distortion of lower symmetry was looked for, except any that an order of spins or orbitals brings, so the crystal may be unstable against one.", "The values with spin–orbit coupling rest on a further run, with no atom moved. All the others leave it out. The coupling's change in the states at the Fermi level is from a coarse mesh of k-points, which in our tests left it up to 0.06 per eV per atom off.", "The hull is built from a list of measured and predicted phases of these elements, in the same method. Most of those were relaxed by a learned potential and then loosely by DFT, which in a few left the potential's cell as it was.", "The states at the Fermi level are averaged over about 0.1 eV.", "A label such as Rh1 counts that element's sites, in the structure's order.", "Our list of phases has no other structure of this formula, so none was compared.", "Er is calculated as trivalent, with its 4f electrons held in the core, so their moment and levels are left out. Its PAW file is pslibrary's, regenerated with an added f projector that was set by agreement with VASP.", "Holding 4f in the core leaves false steps in formation energy from one lanthanide to the next. The energy above the hull mostly cancels these steps. A frozen 4f shell overstates the lanthanides' contraction.", "Its values with spin–orbit coupling are our DFT code's without it, plus the changes that VASP finds in r²SCAN, since our DFT code can't add it with our PAW files that hold 4f electrons in the core."], "structure": {"cell": {"a": 8.694}, "sites": [["Er", "8c", 0.25, 0.25, 0.25], ["Rh", "2a", 0, 0, 0], ["Rh", "12d", 0.25, 0, 0.5], ["Sb", "12e", 0.317, 0, 0]], "relaxed_in": "r²SCAN", "before_relaxation": {"source": "a calculated one from the Open Quantum Materials Database", "space_group": "Im-3m", "cell": {"a": 8.733}, "sites": [["Er", "8c", 0.25, 0.25, 0.25], ["Rh", "2a", 0, 0, 0], ["Rh", "12d", 0.25, 0, 0.5], ["Sb", "12e", 0.3157, 0, 0]]}}, "values": {"formation_energy_eV_per_atom": -0.964, "energy_above_hull_meV_per_atom": 0, "band_gap_eV": 0.0, "states_at_fermi_level_per_eV_per_atom": 0.46, "unenhanced_sommerfeld_coefficient_mJ_per_K2_per_mol_of_atoms": 1.08, "density_g_per_cm3": 10.71, "volume_Å3_per_atom": 19.33, "magnetic_order_without_4f_moments": "none", "formation_energy_with_spin_orbit_eV_per_atom": -0.957, "band_gap_with_spin_orbit_eV": 0.0, "states_at_fermi_level_with_spin_orbit_per_eV_per_atom": 0.46, "dimensions_of_bonding": 3, "is_polar": false, "nearest_neighbours_Å": {"Rh–Sb": 2.69, "Er–Rh": 3.07}, "neighbours": {"Er": "6 Rh at 3.07 Å and 6 Sb at 3.13 Å [distorted cuboctahedron]", "Rh1": "6 Sb at 2.76 Å [octahedron]", "Rh2": "4 Sb at 2.69 Å, 4 Rh at 3.07 Å and 4 Er at 3.07 Å", "Sb": "5 Rh (4 at 2.69 and 1 at 2.76 Å), 4 Er at 3.13 Å and 1 Sb at 3.18 Å"}, "lowest_mixture_of_other_formulas": [{"formula": "ErRhSb", "space_group": "Pnma", "share_of_atoms": 0.574, "formation_energy_eV_per_atom": -1.107, "structure_is_from": "the Materials Project"}, {"formula": "Er3Rh8Sb4", "space_group": "Fm-3m", "share_of_atoms": 0.221, "formation_energy_eV_per_atom": -0.805, "structure_is_from": "Alexandria"}, {"formula": "RhSb", "space_group": "Pnma", "share_of_atoms": 0.206, "formation_energy_eV_per_atom": -0.524, "structure_is_from": "the Materials Project"}], "energy_above_that_mixture_meV_per_atom": -43}, "notes_on_the_results": {"notes": ["The formation energy is relative to hcp Er (taken without spin, though weak 5d moments would lower that metal by about 20 meV per atom in r²SCAN with 4f frozen), fcc Rh and rhombohedral Sb.", "The relaxed crystal is itself among the listed phases, one from OQMD.", "No lower state came from starting with parallel or opposed spins."]}, "run_times": {"relaxation_and_ground_state": ["The learned potential PET-OMat, first guess at the structure, which DFT may not use (17 atoms): 6 s on 4 vCPUs (AMD EPYC).", "Our DFT code, r²SCAN single point, 9 runs (17 atoms): from 11 s (3×3×3 k-mesh, spin-polarised) to 27 s (5×5×5 k-mesh, spin-polarised, light settings) on 4 vCPUs (AMD EPYC), summing to 2.6 min.", "Our DFT code, r²SCAN single point, 3 runs (spin-polarised, light settings): from 11 s (17 atoms, 5×5×5 k-mesh) to 36 s (34 atoms, 54 k-points) on 16 vCPUs (AMD EPYC), summing to 63 s.", "Our DFT code, r²SCAN relaxation (17 atoms, 5×5×5 k-mesh, 4 steps): 11 s on 16 vCPUs (AMD EPYC).", "Our DFT code, r²SCAN single point with band energies (17 atoms, 6×6×6 k-mesh, bands at 47 k-points): 10 s on 16 vCPUs (AMD EPYC)."]}}